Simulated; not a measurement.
{"formula": "K2CdO2", "space_group": "Pbcn", "property": "Bader charges", "method": {"name": "r²SCAN, with Bader's analysis of the density", "program": "our DFT code", "known_error": "In our tests on over 100 crystals, our DFT code's and VASP's mean charges of an element differed by 0.01 e in the median, and by about 0.3 e at most, in perchlorates, where our DFT code's match a calculation with all the electrons."}, "notes": ["A Bader charge is not an oxidation state: in a salt it's usually smaller, and in an alloy it also counts how the atoms share the space.", "Our own script averages the atoms' charges, and gives any maximum of the density on a bond between two like atoms of a non-metal or metalloid to those atoms.", "The remaining notes are on the crystal's structure and ground state.", "The gap of an oxide of Zn, Cd, In or tetravalent Sn in r²SCAN is often half the real one."], "caution": "The crystal's structure or ground state is in some doubt; see the notes after the results.", "structure": {"cell": {"a": 9.974, "b": 6.173, "c": 6.196}, "sites": [["K", "8d", 0.1554, 0.102, 0.1087], ["Cd", "4c", 0, 0.5388, 0.25], ["O", "8d", 0.0992, 0.3003, 0.4794]], "relaxed_in": "r²SCAN", "starting_structure": "a measured one from the Crystallography Open Database"}, "values": {"mean_charges_e": {"K": 0.8, "Cd": 1.04, "O": -1.32}, "mean_basin_volumes_Å3": {"K": 20.1, "Cd": 19.2, "O": 18.0}}, "ground_state": {"method": "r²SCAN", "program": "our DFT code", "energy_above_hull_meV_per_atom": 0, "magnetic_order": "none"}, "notes_on_the_results": {"notes": ["The remaining notes are on the crystal's structure and ground state.", "Learned potentials relaxed some other structures of this formula and put them higher, and DFT didn't calculate them, so one may still be lower."]}, "run_times": {"this_property": ["Our DFT code, r²SCAN single point with Bader charges (20 atoms, 100 k-points): 30 s on 4 vCPUs (AMD EPYC)."]}}